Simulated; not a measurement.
{"formula": "RaCr(AsO4)2", "space_group": "C2/m", "property": "relaxed structure and formation energy", "method": {"name": "r²SCAN+U (U = 1 eV on Cr)", "program": "dft", "known_error": "On oxides and halides with a U in our tests, it missed measured formation enthalpies by 0.03 eV per atom and volumes by 1% on average."}, "notes": ["DFT took every step of the relaxation. No distortion of lower symmetry was looked for, except any that an order of spins or orbitals brings, so the crystal may be unstable against one.", "The values with spin–orbit coupling rest on a further run, with no atom moved and the spins started along c. All the others leave it out.", "The hull is built from a list of measured and predicted phases of these elements, in the same method. Most of those were relaxed by a learned potential and then loosely by DFT, which in a few left the potential's cell as it was.", "The energies of the metals with a U, and of O₂, F₂ and Cl₂, each have a shift that is fitted to measured formation enthalpies.", "A label such as O1 counts that element's sites, in the structure's order.", "The formation energy is relative to bcc Ra, Cr's fitted energy, black As (not its usual form) and O₂'s fitted energy.", "Our list of phases has no other structure of this formula, so none was compared.", "Nearly all the compounds of Ra from which the hull is built are copies of like elements' compounds, so a missing competing phase is likelier than usual.", "Radium has no stable isotope, so this crystal is radioactive.", "Its gap is called direct or indirect in the zone of the magnetic cell, which is twice as large as the crystal's primitive cell and folds its bands.", "r²SCAN+U can choose the wrong magnetic order, or give one to a crystal that really has none."], "caution": "Some of these results are doubtful; see the notes after them.", "structure": {"cell": {"a": 8.129, "b": 5.399, "c": 8.012, "beta": 95.72}, "sites": [["Ra", "2a", 0, 0, 0], ["Cr", "2c", 0, 0, 0.5], ["As", "4i", 0.3761, 0, 0.693], ["O", "4i", 0.2278, 0, 0.5269], ["O", "4i", 0.3179, 0, 0.8862], ["O", "8j", 0.0041, 0.2449, 0.3234]], "relaxed_in": "r²SCAN+U (U = 1 eV on Cr)", "before_relaxation": {"source": "a guess, made by putting other elements into another crystal's structure, with its cell estimated from like compounds, by learned potentials and a fit to DFT's volumes", "space_group": "C2/m", "cell": {"a": 8.179, "b": 5.409, "c": 7.882, "beta": 94.55}, "sites": [["Ra", "2a", 0, 0, 0], ["Cr", "2c", 0, 0, 0.5], ["As", "4i", 0.372, 0, 0.698], ["O", "4i", 0.2259, 0, 0.5283], ["O", "4i", 0.3122, 0, 0.8968], ["O", "8j", 0.0072, 0.2437, 0.3199]]}}, "values": {"formation_energy_eV_per_atom": -1.991, "energy_above_hull_meV_per_atom": 22, "band_gap_eV": 0.75, "gap_is_direct": false, "least_direct_gap_eV": 0.79, "density_g_per_cm3": 5.28, "volume_Å3_per_atom": 14.58, "magnetic_order": "antiferromagnetic", "kind_of_order_is_decided_in_this_method": true, "net_moment_μB_per_formula_unit": 0.0, "formation_energy_with_spin_orbit_eV_per_atom": -1.989, "band_gap_with_spin_orbit_eV": 0.75, "dimensions_of_bonding": 3, "is_polar": false, "nearest_neighbours_Å": {"As–O": 1.66, "Cr–O": 1.84, "Ra–O": 2.82}, "neighbours": {"Ra": "10 O (2 at 2.82, 4 at 2.91 and 4 at 3.17 Å)", "Cr": "6 O (2 at 1.84 and 4 at 1.94 Å) [CrO₆ octahedron, angles 86 to 94°]", "As": "4 O (1 at 1.66 and 3 at 1.70 Å) [AsO₄ tetrahedron, angles 107 to 119°]", "O1": "1 As at 1.70 Å and 1 Cr at 1.84 Å (As–O–Cr 136°)", "O2": "1 As at 1.66 Å and 3 Ra (1 at 2.82 and 2 at 3.17 Å)", "O3": "1 As at 1.70 Å, 1 Cr at 1.94 Å (As–O–Cr 131°) and 1 Ra at 2.91 Å"}, "lowest_mixture_of_other_formulas": [{"formula": "RaAs2O6", "space_group": "C2/c", "share_of_atoms": 0.5, "formation_energy_eV_per_atom": -1.975, "structure_is_by_analogy": true}, {"formula": "CrAsO4", "space_group": "Pbcn", "share_of_atoms": 0.333, "formation_energy_eV_per_atom": -1.836, "structure_is_from": "our own calculations"}, {"formula": "RaCrO4", "space_group": "Pnma", "share_of_atoms": 0.167, "formation_energy_eV_per_atom": -2.481, "structure_is_by_analogy": true}], "energy_above_that_mixture_meV_per_atom": 22}, "notes_on_the_results": {"notes": ["Through its 10 O, Ra shares edges with 6 Ra, 2 Cr and 4 As, and corners with 2 As. Through its 6 O, Cr shares edges with 2 Ra, and corners with 6 As. Through its 4 O, As shares edges with 2 Ra, and corners with 1 Ra and 3 Cr.", "The relaxed crystal is itself among the listed phases, one built by analogy with a form of BaCrAs₂O₈.", "Occupations of the d shells' natural orbitals, out of 1 for each spin, with U = 1 eV on Cr: Cr, majority 0.97, 0.96, 0.40, 0.38, 0.35 and minority 0.32, 0.29, 0.19, 0.14, 0.11.", "The electrons with a U may settle in several states, and this is the lowest that a search found in this cell.", "In our tests on oxides of tetravalent or pentavalent Cr, so narrow a gap in r²SCAN with a U was typically a quarter of HSE06's. So it may be several times too narrow, though the only one that we could set against measurement was too wide."]}, "run_times": {"relaxation_and_ground_state": ["r²SCAN+U single point, 10 runs: from 22 s (12 atoms, 108 k-points, light settings) to 90 s (12 atoms, 63 k-points, spin-polarised) on 4 vCPUs (Intel Xeon), summing to 8.3 min.", "r²SCAN+U single point, 14 runs (spin-polarised): from 13 s (24 atoms, 64 k-points, light settings) to 2.4 min (24 atoms, 120 k-points) on 16 vCPUs, summing to 8.3 min.", "r²SCAN+U search for the lowest filling of the orbitals, 2 runs (spin-polarised, light settings): 52 s (24 atoms, 12 k-points) and 69 s (12 atoms, 18 k-points) on 4 vCPUs (Intel Xeon).", "r²SCAN+U relaxation, 2 runs (spin-polarised): 83 s (12 atoms, 108 k-points, 7 steps) and 7.8 min (24 atoms, 120 k-points, 6 steps) on 16 vCPUs (Intel Xeon).", "r²SCAN+U single point with band energies, 3 runs (24 atoms, spin-polarised): from 70 s (45 k-points, bands at 14 k-points) to 3.9 min (120 k-points, bands at 215 k-points) on 16 vCPUs (Intel Xeon), summing to 7.4 min.", "r²SCAN+U+SOC single point with band energies (24 atoms, 45 k-points, bands at 14 k-points): 5.8 min on 16 vCPUs (Intel Xeon).", "Together these used 8.9 vCPU-hours."]}}